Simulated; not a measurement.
{"material": "amorphous SiO₂/largely crystalline HfO₂ with an oxide layer of 50% Al and 50% P", "family": "dipole layers between amorphous silica and largely crystalline hafnia", "design": {"dopant": "P", "codopant": "Al", "share": 50}, "added_cations_1e14_per_cm2": {"Al": 3.63, "P": 3.63}, "method": "Learned potentials made this structure. NEP89 quenched the two films, and PET-MAD relaxed them, and then, with every mass set to 25 u, melted the middle of the stack at 5000 K, held it at 3200 K for 4.5 ps, cooled it to 1400 K in 9 ps and then to 100 K, and relaxed it. r²SCAN at 500 eV (PAW, Γ point, dipole correction) then relaxed it for up to 12 steps, towards 0.12 eV/Å. Atoms tagged 0 stayed where the potentials put them, and those tagged 2 moved as one body. The undoped stacks' and crystalline oxides' values were calculated beforehand in the DFT code, with the same PAW files. A threshold shift is the vacuum step of a blank, which is the same stack with a layer of HfO₂, less this stack's. In trials with P alone, no chain of bonds joined the silica to the hafnia in 3 of 16 cells. The shift of such a cell is that of two separate faces with the oxide between them, and not of a bonded gate stack.", "check_against_measurements": "This method missed its check: for six elements, differences between mean shifts were 0.32 V off, where 0.25 was allowed and predicting no change gives 0.44. That supports a large change's direction, and not its size. The other quantities are unchecked. Measured with Al alone, in other stacks: +40 mV for each 10¹⁴/cm² (Suarez-Segovia et al., IEEE Electron Device Letters), and +0.12 V for 0.56 nm of its oxide (Zheng et al., IEEE Transactions on Electron Devices, 2022). No measured shift was compared for P.", "limits": "There is no silicon channel, gate metal or fixed charge, and the layer was put at the interface by hand. The potentials have no explicit long-range electrostatics. PET-MAD's energies favour large dipoles more than r²SCAN's do, so it probably exaggerates differences between layers. The slab's free faces can set its gap. The melt's height is fixed by an assumed volume for each oxide, which the added thickness mostly repeats.", "note": "This is one small glass. Its step scatters from glass to glass by 0.6 to 1.2 V, depending on the layer, so only the mean of many is a prediction. A state's shares are as the DFT code divides it among the atoms, and another division would give other shares.", "zero_of_the_shifts": "The blank only adds HfO₂ to HfO₂, which should shift nothing, yet its vacuum step lies 0.26 ± 0.05 V from that of the stack with no layer, for an unknown cause. So the zero of these shifts is unsure by about that much, and those from the blank were mostly more negative than the measured ones. This layer's mean shift is negative from the blank and positive from the stack with no layer, so the calculation doesn't show which way it moves a threshold.", "threshold_shift_of_all_cells_V": {"mean": -0.025, "standard_error": 0.11, "cells": 124, "mean_from_the_stack_with_no_layer": 0.246}, "r2SCAN": {"vacuum_step_hafnia_less_silica_eV": -2.046, "slab_gap_eV": 3.512, "highest_filled_state_shares": {"Si": 0.0, "O": 0.94, "Hf": 0.03, "P": 0.01, "Al": 0.02}, "lowest_empty_state_shares": {"Si": 0.0, "O": 0.39, "Hf": 0.61, "P": 0.0, "Al": 0.0}, "threshold_shift_V": 0.214, "largest_force_left_eV_per_angstrom": 0.118, "dopants": {"Al": {"effective_coordination_number": 3.88, "oxygen_bond_angstrom": 1.761, "share_of_its_oxygens_on_Si": 0.07, "share_of_its_oxygens_on_Hf": 0.57}, "P": {"effective_coordination_number": 3.92, "oxygen_bond_angstrom": 1.532, "share_of_its_oxygens_on_Si": 0.25, "share_of_its_oxygens_on_Hf": 0.5}}, "Si_O_Si_bridges": 45, "oxygens_on_one_Si": 6, "O_O_bonds": 0}, "structure_from_the_learned_potentials": {"cell_angstrom": [10.5, 10.5, 30.0], "elements": "Si O O O O Si O Si O O O O O O O O Si O O O O Si Si O Si Si Si Si O O O O O O O O O Si O O O Si Si O O O Si O Si Si Si Si O O Si O O O O O O O Si Si O O Si Si O Si O O Hf O O O Hf O O Hf O Hf Hf Hf O O O Hf Hf Hf O O O O O O O O O O O Hf O Hf Hf O O O Hf Hf O Hf O Hf O O O O O Hf Hf O O O O O Hf O O O O Hf Hf O Hf O O O O O O O Hf Hf P O O O O O P O O Al Al O O Al O P O O Al O O P O O", "tags": "111110011001101000000000011101110111111111001001100110110110101100000001212111111121211212121212122122221121111111212222212221112212211122221222111111111111111111111111", "positions_angstrom": [[1.357, 9.569, 11.741], [5.815, 3.405, 10.928], [7.998, 9.817, 13.392], [1.674, 7.996, 11.565], [4.038, 0.061, 10.608], [8.188, 0.898, 7.09], [1.486, 5.811, 5.442], [3.58, 0.943, 11.874], [3.101, 9.548, 17.148], [5.612, 6.841, 7.438], [10.018, 4.666, 8.701], [8.254, 3.374, 10.009], [0.982, 5.561, 12.609], [2.063, 1.444, 8.062], [8.658, 9.184, 10.736], [3.98, 1.221, 6.113], [5.26, 0.381, 6.684], [0.76, 6.857, 7.757], [5.217, 0.581, 8.284], [10.128, 4.132, 6.194], [8.543, 2.496, 7.417], [6.962, 6.324, 8.237], [1.515, 7.2, 6.351], [6.756, 0.891, 6.278], [4.861, 9.972, 9.392], [1.884, 6.392, 11.502], [9.492, 2.555, 10.714], [8.464, 2.584, 13.563], [9.312, 0.175, 6.116], [3.263, 2.502, 11.372], [7.732, 5.051, 11.939], [3.456, 6.197, 11.776], [3.102, 7.544, 6.564], [10.428, 9.538, 12.521], [4.906, 1.52, 12.71], [2.436, 0.007, 12.573], [6.238, 9.4, 10.005], [0.376, 4.064, 12.824], [1.388, 10.297, 10.286], [10.255, 1.616, 9.604], [6.604, 5.489, 9.581], [4.696, 3.044, 12.034], [1.259, 4.335, 6.155], [4.125, 8.691, 8.699], [1.528, 5.822, 10.028], [7.865, 5.227, 7.371], [2.407, 1.551, 6.431], [8.535, 7.435, 12.705], [7.429, 6.273, 12.972], [0.943, 5.465, 8.578], [9.067, 4.085, 7.45], [7.716, 9.168, 9.418], [6.982, 2.987, 13.993], [0.387, 9.993, 7.981], [8.916, 8.982, 12.325], [9.493, 3.866, 13.671], [1.448, 0.438, 5.735], [8.748, 1.936, 12.052], [4.627, 4.31, 13.027], [7.754, 7.709, 8.669], [0.166, 3.49, 11.328], [8.077, 10.421, 8.436], [7.095, 4.342, 10.618], [4.477, 5.957, 13.012], [0.643, 8.482, 5.798], [5.111, 9.277, 6.359], [0.287, 9.986, 6.357], [4.492, 8.036, 7.242], [2.027, 2.975, 5.698], [0.948, 0.635, 8.982], [1.867, 4.512, 7.658], [2.185, 4.612, 15.408], [8.523, 9.775, 23.02], [0.912, 0.858, 18.747], [4.642, 9.768, 24.506], [9.71, 3.692, 18.506], [9.987, 1.066, 20.37], [8.418, 1.016, 18.952], [6.039, 2.541, 19.888], [2.594, 6.238, 19.062], [3.968, 6.492, 14.414], [4.917, 8.23, 20.528], [0.688, 1.013, 24.117], [2.148, 9.769, 19.324], [7.408, 1.026, 22.737], [6.876, 4.814, 19.382], [9.011, 6.794, 16.164], [5.94, 1.021, 24.13], [5.522, 2.548, 15.41], [3.28, 6.259, 23.026], [6.013, 10.0, 20.456], [1.833, 9.761, 24.544], [4.586, 5.471, 18.764], [4.642, 6.262, 24.508], [0.83, 6.129, 20.212], [1.835, 6.258, 24.545], [0.706, 2.765, 20.383], [7.088, 6.274, 24.558], [1.838, 2.76, 24.544], [3.77, 6.201, 20.923], [4.692, 4.518, 22.543], [0.69, 8.012, 24.121], [4.688, 1.016, 22.545], [0.69, 4.511, 24.12], [1.011, 2.842, 18.166], [3.461, 9.898, 20.952], [4.645, 2.77, 24.5], [3.453, 2.501, 14.737], [7.634, 3.074, 18.484], [10.066, 7.896, 20.236], [1.334, 2.45, 16.18], [4.781, 1.141, 20.487], [2.154, 4.328, 18.577], [10.028, 4.471, 20.462], [9.935, 1.025, 22.533], [3.693, 2.845, 20.88], [9.94, 8.02, 22.538], [4.693, 8.011, 22.548], [9.893, 9.775, 24.491], [5.939, 4.521, 24.132], [8.526, 6.274, 23.026], [0.655, 9.667, 20.637], [7.41, 8.023, 22.74], [7.088, 2.772, 24.552], [7.085, 9.772, 24.55], [8.648, 9.604, 20.78], [5.019, 4.349, 20.4], [4.917, 4.32, 16.05], [2.162, 1.011, 22.729], [9.894, 6.269, 24.499], [8.719, 2.831, 20.898], [8.524, 2.775, 23.022], [3.278, 9.762, 23.027], [3.563, 8.138, 19.191], [7.484, 9.683, 19.041], [6.594, 2.337, 17.107], [9.937, 4.523, 22.537], [2.166, 8.01, 22.736], [7.41, 4.528, 22.742], [2.162, 4.51, 22.731], [8.899, 6.286, 20.866], [9.896, 2.771, 24.493], [5.941, 8.018, 24.135], [3.278, 2.763, 23.022], [7.784, 5.888, 16.076], [1.23, 8.052, 18.598], [4.388, 0.994, 16.332], [0.601, 8.596, 16.021], [8.905, 1.32, 14.586], [7.447, 5.805, 14.548], [4.353, 10.48, 17.394], [8.484, 9.686, 15.891], [2.87, 6.648, 16.992], [6.205, 6.17, 18.438], [9.511, 8.417, 16.602], [6.46, 7.636, 19.421], [5.899, 6.685, 12.648], [1.984, 8.148, 16.851], [1.362, 3.061, 13.666], [2.133, 3.136, 15.032], [7.975, 4.55, 16.726], [9.051, 8.495, 18.414], [3.661, 5.507, 15.818], [6.545, 0.52, 15.011], [3.786, 0.669, 18.739], [7.939, 0.086, 14.768], [6.617, 6.621, 16.804], [5.674, 9.818, 17.774]]}, "structure_after_r2SCAN": {"cell_angstrom": [10.5, 10.5, 30.0], "elements": "Si O O O O Si O Si O O O O O O O O Si O O O O Si Si O Si Si Si Si O O O O O O O O O Si O O O Si Si O O O Si O Si Si Si Si O O Si O O O O O O O Si Si O O Si Si O Si O O Hf O O O Hf O O Hf O Hf Hf Hf O O O Hf Hf Hf O O O O O O O O O O O Hf O Hf Hf O O O Hf Hf O Hf O Hf O O O O O Hf Hf O O O O O Hf O O O O Hf Hf O Hf O O O O O O O Hf Hf P O O O O O P O O Al Al O O Al O P O O Al O O P O O", "tags": "111110011001101000000000011101110111111111001001100110110110101100000001212111111121211212121212122122221121111111212222212221112212211122221222111111111111111111111111", "positions_angstrom": [[1.46, 9.574, 11.726], [5.877, 3.325, 10.802], [8.124, 9.715, 13.345], [1.852, 8.018, 11.552], [4.031, 0.042, 10.602], [8.188, 0.898, 7.09], [1.486, 5.811, 5.442], [3.642, 0.95, 11.864], [3.43, 9.541, 16.928], [5.612, 6.841, 7.438], [10.018, 4.666, 8.701], [8.287, 3.325, 9.908], [1.099, 5.588, 12.566], [2.063, 1.444, 8.062], [8.712, 9.219, 10.678], [3.98, 1.221, 6.113], [5.26, 0.381, 6.684], [0.76, 6.857, 7.757], [5.217, 0.581, 8.284], [10.128, 4.132, 6.194], [8.543, 2.496, 7.417], [6.962, 6.324, 8.237], [1.515, 7.2, 6.351], [6.756, 0.891, 6.278], [4.861, 9.972, 9.392], [1.995, 6.411, 11.45], [9.553, 2.584, 10.628], [8.636, 2.553, 13.466], [9.312, 0.175, 6.116], [3.323, 2.501, 11.347], [7.84, 4.963, 11.822], [3.576, 6.148, 11.63], [3.102, 7.544, 6.564], [10.525, 9.483, 12.478], [5.023, 1.502, 12.623], [2.497, 0.033, 12.583], [6.245, 9.402, 10.005], [0.495, 4.085, 12.717], [1.412, 10.319, 10.288], [10.278, 1.63, 9.54], [6.603, 5.473, 9.563], [4.785, 3.018, 11.941], [1.259, 4.335, 6.155], [4.125, 8.691, 8.699], [1.551, 5.851, 10.006], [7.865, 5.227, 7.371], [2.407, 1.551, 6.431], [8.694, 7.367, 12.516], [7.57, 6.233, 12.788], [0.943, 5.465, 8.578], [9.067, 4.085, 7.45], [7.718, 9.172, 9.402], [7.152, 2.962, 13.855], [0.387, 9.993, 7.981], [9.028, 8.936, 12.23], [9.654, 3.834, 13.612], [1.448, 0.438, 5.735], [8.88, 1.916, 11.964], [4.808, 4.314, 12.902], [7.754, 7.709, 8.669], [0.214, 3.555, 11.218], [8.077, 10.421, 8.436], [7.138, 4.286, 10.521], [4.634, 5.957, 12.839], [0.643, 8.482, 5.798], [5.111, 9.277, 6.359], [0.287, 9.986, 6.357], [4.492, 8.036, 7.242], [2.027, 2.975, 5.698], [0.948, 0.635, 8.982], [1.867, 4.512, 7.658], [2.376, 4.621, 15.228], [8.958, 9.827, 22.763], [1.285, 0.896, 18.532], [5.077, 9.82, 24.249], [10.079, 3.753, 18.253], [10.355, 1.105, 20.109], [8.795, 1.06, 18.672], [6.443, 2.587, 19.665], [2.962, 6.268, 18.833], [4.146, 6.514, 14.238], [5.304, 8.282, 20.263], [1.123, 1.066, 23.86], [2.514, 9.807, 19.102], [7.843, 1.078, 22.48], [7.278, 4.853, 19.145], [9.334, 6.777, 15.849], [6.375, 1.073, 23.873], [5.711, 2.577, 15.246], [3.715, 6.312, 22.769], [6.413, 10.06, 20.157], [2.268, 9.814, 24.287], [4.971, 5.519, 18.53], [5.077, 6.315, 24.251], [1.2, 6.16, 19.958], [2.27, 6.311, 24.288], [1.079, 2.828, 20.122], [7.523, 6.327, 24.301], [2.272, 2.812, 24.287], [4.171, 6.245, 20.683], [5.127, 4.571, 22.286], [1.126, 8.064, 23.864], [5.124, 1.068, 22.288], [1.124, 4.564, 23.863], [1.375, 2.891, 17.949], [3.87, 9.945, 20.704], [5.08, 2.823, 24.242], [3.638, 2.53, 14.529], [7.984, 3.098, 18.214], [10.447, 7.946, 19.977], [1.542, 2.434, 15.965], [5.179, 1.187, 20.225], [2.547, 4.361, 18.319], [10.382, 4.53, 20.197], [10.37, 1.078, 22.276], [4.094, 2.889, 20.63], [10.375, 8.072, 22.28], [5.128, 8.063, 22.291], [10.328, 9.827, 24.234], [6.374, 4.574, 23.875], [8.961, 6.327, 22.769], [1.044, 9.708, 20.421], [7.846, 8.075, 22.483], [7.523, 2.825, 24.295], [7.52, 9.825, 24.292], [9.041, 9.665, 20.496], [5.416, 4.39, 20.153], [5.121, 4.342, 15.878], [2.597, 1.064, 22.472], [10.329, 6.322, 24.242], [9.113, 2.862, 20.653], [8.959, 2.828, 22.764], [3.713, 9.814, 22.77], [3.924, 8.167, 18.962], [7.865, 9.728, 18.742], [6.821, 2.384, 16.923], [10.372, 4.575, 22.28], [2.601, 8.062, 22.479], [7.845, 4.58, 22.485], [2.597, 4.563, 22.474], [9.282, 6.347, 20.623], [10.331, 2.823, 24.236], [6.376, 8.071, 23.878], [3.713, 2.815, 22.765], [8.093, 5.884, 15.836], [1.572, 8.104, 18.38], [4.598, 1.022, 16.111], [0.891, 8.618, 15.795], [9.09, 1.269, 14.455], [7.64, 5.772, 14.353], [4.663, 10.492, 17.156], [8.69, 9.68, 15.815], [3.141, 6.674, 16.784], [6.586, 6.205, 18.216], [9.806, 8.392, 16.361], [6.838, 7.682, 19.167], [6.053, 6.681, 12.462], [2.277, 8.183, 16.624], [1.527, 3.071, 13.483], [2.314, 3.151, 14.831], [8.298, 4.546, 16.486], [9.406, 8.473, 18.169], [3.863, 5.504, 15.621], [6.733, 0.502, 14.914], [4.138, 0.691, 18.508], [8.116, 0.051, 14.671], [6.972, 6.648, 16.588], [6.0, 9.851, 17.499]]}, "run_times": ["melt and quench of 2 cells with the learned potential PET-MAD, 64 runs (168 atoms): 2,604 to 7,128 s each on 4 vCPUs (AMD EPYC, Intel Xeon).", "r²SCAN relaxation, 127 runs (168 atoms): 114 to 1,436 s each on 16 vCPUs (AMD EPYC, Intel Xeon).", "HSE06 single point, 4 runs (168 atoms): 409 to 771 s each on 16 vCPUs (AMD EPYC, Intel Xeon)."]}